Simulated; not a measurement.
{"formula": "Ca3GeO", "space_group": "Pnma", "property": "core-level binding energy in X-ray photoemission", "of": {"line": "Ge 3d5/2"}, "method": {"name": "HSE06 without the valence electrons' spin–orbit coupling, with a core electron taken out of one atom in a supercell of 40 atoms, and the valence electrons relaxed (ΔSCF)", "program": "dft", "known_error": "In our tests without moments, this calculation in HSE06 put 15 measured lines of elements past Ti too low by 0.4 to 2.8 eV, so only differences between one element's crystals should be set against measurements."}, "notes": ["The hole leaves the supercell charged. The DFT code adds 0.17 eV for its periodic images, with the electrons' permittivity of 12.9 to 13.0 that it gives in r²SCAN.", "Counted from the valence band's top, an energy tells as much of that top as of the atom's charge, and a spectrum that is counted from the Fermi level would lie higher.", "The energies are the calculation's own, with no measured line to set their scale. In the supercell, the DFT code's search for a lower state of the electrons was off. Satellites, vibrations and surfaces are left out."], "caution": "The crystal's structure or ground state is in some doubt; see the notes after the results.", "structure": {"cell": {"a": 6.649, "b": 9.413, "c": 6.669}, "sites": [["Ca", "4c", 0.002, 0.25, 0.0384], ["Ca", "8d", 0.2353, 0.0195, 0.7353], ["Ge", "4c", 0.4934, 0.25, -0.0011], ["O", "4a", 0, 0, 0]], "relaxed_in": "r²SCAN", "starting_structure": "a measured one from the Crystallography Open Database"}, "values": {"binding_energy_from_the_valence_band_top_eV": 27.68, "counted_from": "the valence band's top"}, "ground_state": {"method": "r²SCAN", "program": "dft", "energy_above_hull_meV_per_atom": 0, "magnetic_order": "none"}, "notes_on_the_results": {"notes": ["The same calculation in plain r²SCAN gives 28.59 eV. Part of that difference is the core's own, and alike in all of the element's crystals.", "The remaining notes are on the crystal's structure and ground state.", "In r²SCAN, a gap as narrow as this crystal's is often half the real one, or less."]}, "run_times": {"this_property": ["HSE06 single point (20 atoms, 32 k-points): 46 s on 16 vCPUs (AMD EPYC).", "r²SCAN DFPT permittivity and Born charges with their ground state (20 atoms, 90 k-points, 648-point k-mesh for the density and further k-points of its own for the field's response): 7.5 min on 16 vCPUs (AMD EPYC).", "pydefect, image-charge correction: 2 s on 4 vCPUs (AMD EPYC).", "HSE06 ΔSCF core-level binding energy from a ground state and a spin-polarised core-hole run (40 atoms, 16 k-points): 33 min on 32 vCPUs (AMD EPYC).", "r²SCAN single point (20 atoms, 32 k-points): 18 s on 4 vCPUs (AMD EPYC).", "r²SCAN ΔSCF core-level binding energy from a ground state and a spin-polarised core-hole run (40 atoms, 16 k-points): 83 s on 16 vCPUs (AMD EPYC).", "Together these used 20 vCPU-hours."]}}